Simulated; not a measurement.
{"step": "CN* → C* + N*", "face": "Co(0001)", "about": "Part of a network of reactions for the thermal atomic layer deposition of Co on itself. The slab was cut from the crystal at rev-vdW-DF2's lattice (a = 2.478, c = 4.003 Å), and is 6.0 Å thick, with its lowest 50% of atoms held. It's a magnet in rev-vdW-DF2, with up to 1.7 μB on an atom, and the learned potentials that proposed its structures take no spin. In rev-vdW-DF2's tests of this slab with Cl, CO and an adatom, a finer k-mesh than the energies' moved an energy of adsorption by up to 0.02 eV (1.2%), a wider cell (where the site was the same) by 0.01 eV (0.7%), and more held layers by 0.02 eV (0.9%), where the percentages are of those energies' mean size. r²SCAN+rVV10 makes the clean slab a stronger magnet than rev-vdW-DF2 does (1.80 μB an atom against 1.67), and can stand apart on it: counted from CH₄ and H₂, it puts a C atom 0.67 eV higher, against at most 0.13 on the pure metals without spin.", "method": "Plane-wave PAW DFT in our DFT code. rev-vdW-DF2 made the structures and vibrations, from starts that learned potentials proposed, and r²SCAN+rVV10, optB88-vdW and RPBE are single points on those structures. optB88-vdW is close kin to rev-vdW-DF2, so their agreement shows little, and RPBE has no dispersion, so it binds large fragments too weakly. A star marks what is adsorbed. Each fragment is alone in its cell on a clean face, where a film that grows is crowded and rough. Energies are electronic, with no zero-point energy unless they say so. The slab is Co64, with its lowest 32 atoms held, in a cell of 0.85 nm² by 20 Å, with a dipole correction. Its k-mesh is 2×2 shifted for structures and 3×3 shifted for energies, which are extrapolated from a Gaussian smearing of 0.2 eV. Each energy had a search for lower electronic states. rev-vdW-DF2's also tested for a magnet, and the other methods have spin only where it found one. Wavenumbers are with the slab held still, so by the reduced mass the stretch of a bond to one of its atoms is too low, by up to about half where that atom is much the lighter. Reactants and products are each at their lowest found, and apart, from runs that aren't among those timed here. Atoms count as bonded within 1.22 times the sum of their covalent radii plus 0.1 Å, and hollows of different stacking aren't told apart.", "search": "The learned potential PET-MAD began 18 scans and 40 guesses with the bonds half made, and refined the lowest, which it also tried at 24 other places. Another learned potential climbed from 32 copies of the lowest tops. DFT tried 4 of the lowest paths, and a lower one may exist. Moves between sites and conformers are taken to be faster than the step. One calculator jumped between all these structures, which is the likely cause of any warning on its trajectory's energy.", "known_errors": ["Against 15 barriers of small molecules on Ru, Rh, Ir and NiAl, derived from measurements (three are those of functionals that match molecular beams, one of them RPBE), the mean absolute error was 0.41 eV (46% of the mean size) in rev-vdW-DF2, 0.50 (55%) in r²SCAN+rVV10, 0.35 (39%) in optB88-vdW and 0.16 (18%) in RPBE. On average rev-vdW-DF2 put the 7 from the gas 0.56 eV (77%) too low, the 5 splittings on the surface 0.29 eV (31%) too low and the 3 recombinations 0.28 eV (22%) too high. In rev-vdW-DF2, 29 differences between them of over 0.2 eV (0.87 on average) were 58% off, and 86% had the right sign. So rev-vdW-DF2 missed our pass mark (0.2 eV and 25%, with differences under 50% off and 85% right in sign). RPBE met it. Trends between faces are barely tested. No measured case had a halogen, a precursor or a large ligand, or was on Mo or a silicide.", "A random 162 steps were searched again on PET-MAD alone, about three times as hard and from another seed. In rev-vdW-DF2 its top was over 0.1 eV lower (about 14% of a typical barrier) in 24, and that much higher in 11. Only 10 of the lower ones were converged saddles that lead to the products, and those were at most 0.5 eV lower.", "As a test of the program alone, VASP made r²SCAN+rVV10 single points on the same structures for 1099 steps of smaller fragments without spin. Its barriers differed from our DFT code's by a mean 0.004 eV (0.6% of their mean size), and by at most 0.03."], "outcome": "The top is a saddle that was converged on DFT's forces, with a negative curvature along its mode. DFT relaxations from its two sides gave the structures before and after it. Those could stop at 0.05 eV/Å, so either may be a shelf and no true minimum.", "top_above_the_reactants_eV": {"rev-vdW-DF2": 1.84, "r²SCAN+rVV10": 2.4, "optB88-vdW": 1.89, "RPBE": 2.03, "range": "0.56 eV, 27% of their mean size (0.56 eV without RPBE)"}, "reaction_energy_eV": {"rev-vdW-DF2": 0.22, "r²SCAN+rVV10": 1.23, "optB88-vdW": 0.25, "RPBE": 0.56, "range": "1.01 eV, 179% of their mean size (1.01 eV without RPBE)", "signs": "agree"}, "rates": {"about": "By transition-state theory, at kT/h over the highest in free energy of the top and the two sides, with no tunnelling, diffusion or count of equivalent paths. Where two fragments meet, a constant is per site, and is to be multiplied by both coverages. The adsorbate's atoms vibrate harmonically on a rigid slab, with imaginary modes and those under 50 cm⁻¹ raised to that, which understates the entropy of what is loosely bound.", "°C": [200, 300, 400], "forward": {"rev-vdW-DF2_zero_point_change_to_the_top_eV": -0.05, "rev-vdW-DF2_prefactor_over_the_top_at_300_°C_per_s": "5.2e+12", "log10_rate_constant_per_s": {"rev-vdW-DF2": [-6.4, -3.0, -0.7], "r²SCAN+rVV10": [-12.3, -7.9, -4.8], "optB88-vdW": [-6.8, -3.4, -1.0], "RPBE": [-8.4, -4.7, -2.1], "range": [5.9, 4.9, 4.1], "range_without_RPBE": [5.9, 4.9, 4.1]}}, "backward": {"rev-vdW-DF2_zero_point_change_to_the_top_eV": -0.05, "rev-vdW-DF2_prefactor_over_the_top_at_300_°C_per_s": "1.6e+13", "log10_rate_constant_per_s": {"rev-vdW-DF2": [-3.7, -0.7, 1.4], "r²SCAN+rVV10": [1.2, 3.4, 4.9], "optB88-vdW": [-3.8, -0.8, 1.4], "RPBE": [-2.0, 0.7, 2.6], "range": [5.0, 4.2, 3.5], "range_without_RPBE": [5.0, 4.2, 3.5]}}}, "in_rev-vdW-DF2": {"apart": {"CN*": "C to 3 Co; N to 3 Co", "C*": "C to 3 Co", "N*": "N to 3 Co"}, "along_the_path": {"before": {"eV_against_the_top_on_the_structures_mesh": -1.79, "parting_C1–N2_Å": 1.25, "bonded": "C to 3 Co; N to 3 Co"}, "top": {"eV_against_the_top_on_the_structures_mesh": 0.0, "parting_C1–N2_Å": 1.82, "bonded": "C to 3 Co; N to 3 Co"}, "after": {"eV_against_the_top_on_the_structures_mesh": -1.35, "parting_C1–N2_Å": 2.86, "bonded": "C to 3 Co; N to 3 Co"}}, "at_the_top": {"bonds_to_the_slab_Å": {"C1–Co(s)": [1.77, 1.8, 1.98], "N2–Co(s)": [1.79, 1.83, 1.96]}, "own_bonds_Å": {"C1–N2": 1.82}, "bader_charge_e": -1.21, "bader_charges_e": {"C1": -0.43, "N2": -0.79}, "work_function_eV": {"clean": 5.21, "with_it": 5.42}, "d_band_centre_of_the_bonded_atoms_when_clean_eV": -1.39, "moment_of_the_cell_μB": {"clean": 106.89, "with_it": 103.95}, "largest_move_of_a_slab_atom_Å": 0.21, "wavenumbers_cm-1": "592i 191 459 494 535 553", "structure_Å": "C1 0.00 0.00 1.07; N2 0.95 -1.55 1.14; Co(s) -1.40 -0.38 0.05; Co(s) 1.35 -0.26 -0.10; Co(s) -0.05 1.75 0.14; Co(s) -0.13 -2.47 0.07; Co(s) 2.38 -2.45 0.15"}}, "run_times": ["a search for a fragment's poses with the learned potential PET-MAD (66 atoms): 196 s on 16 vCPUs (Intel Xeon).", "a search for a step's saddles with the learned potential PET-MAD (66 atoms): 815 s on 16 vCPUs (Intel Xeon).", "rev-vdW-DF2 search for a saddle and its ends in our DFT code, with the learned potential PET-MAD choosing the steps, 2 runs (66 atoms): 1,698 to 2,037 s each on 16 vCPUs (Intel Xeon).", "rev-vdW-DF2 relaxation of a slab in our DFT code (64 atoms): 82 s on 16 vCPUs (Intel Xeon).", "rev-vdW-DF2 single point on a slab in our DFT code, with a search for lower electronic states, 3 runs (64 to 66 atoms): 163 to 570 s each on 16 vCPUs (AMD EPYC, Intel Xeon).", "r²SCAN+rVV10 single point on a slab in our DFT code, with a search for lower electronic states, 2 runs (64 to 66 atoms): 273 to 309 s each on 16 vCPUs (AMD EPYC).", "optB88-vdW single point on a slab in our DFT code, with a search for lower electronic states, 2 runs (64 to 66 atoms): 120 to 153 s each on 16 vCPUs (AMD EPYC).", "RPBE single point on a slab in our DFT code, with a search for lower electronic states, 2 runs (64 to 66 atoms): 132 to 286 s each on 16 vCPUs (AMD EPYC, Intel Xeon).", "searches for saddles and their ends with a learned potential, and not DFT (66 atoms): 13 s on one shared H100.", "rev-vdW-DF2 force constants of an adsorbate by finite differences in our DFT code (66 atoms): 244 s on 16 vCPUs (AMD EPYC)."]}